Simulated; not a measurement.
{"formula": "Rh5CuIn4", "space_group": "P4/mmm", "property": "electric field gradients and quadrupole couplings", "method": {"name": "r²SCAN", "program": "dft", "known_error": "In our tests on 74 crystals, 83 quadrupole couplings of various elements lay typically 10% from the measured ones, and within 25% four times in five, though small ones can be far off."}, "notes": ["The gradients are for atoms at rest. Vzz is the tensor's principal value of largest size. A coupling is the size of eQVzz/h, for the isotope's tabulated quadrupole moment Q (Stone, IAEA, INDC(NDS)-0833, 2021). A site's number counts its element's sites in the structure's order.", "Spin–orbit coupling is left out, which can move the gradients at and beside In. In our tests it moved some heavy elements' by next to nothing, and Bi's in Bi₂Se₃ by over half."], "caution": "The crystal's structure or ground state is in some doubt; see the notes after the results.", "values": {"sites": {"Rh1": {"Vzz_1e21_V_per_m2": -0.29, "asymmetry": 0.0}, "Rh2": {"Vzz_1e21_V_per_m2": -0.54, "asymmetry": 0.0}, "Rh3": {"Vzz_1e21_V_per_m2": 1.37, "asymmetry": 0.0}, "Cu": {"Vzz_1e21_V_per_m2": 2.23, "asymmetry": 0.0, "Vzz_axis": "along c (towards a neighbouring In)", "isotope": "63Cu", "quadrupole_coupling_size_MHz": 11.9, "highest_NQR_line_MHz": 5.94}, "In1": {"Vzz_1e21_V_per_m2": 0.13, "asymmetry": 0.0, "isotope": "115In", "quadrupole_coupling_size_MHz": 2.4, "highest_NQR_line_MHz": 0.399}, "In2": {"Vzz_1e21_V_per_m2": -1.04, "asymmetry": 0.0, "isotope": "115In", "quadrupole_coupling_size_MHz": 19.4, "highest_NQR_line_MHz": 3.23}}}, "structure": {"cell": {"a": 3.178, "c": 15.543}, "sites": [["Rh", "1a", 0, 0, 0], ["Rh", "2g", 0, 0, 0.2061], ["Rh", "2g", 0, 0, 0.4117], ["Cu", "1d", 0.5, 0.5, 0.5], ["In", "2h", 0.5, 0.5, 0.1044], ["In", "2h", 0.5, 0.5, 0.3145]], "relaxed_in": "r²SCAN", "starting_structure": "a guess, made by putting other elements into a known structure and scaling its cell"}, "ground_state": {"method": "r²SCAN", "program": "dft", "energy_above_hull_meV_per_atom": 24, "magnetic_order": "none"}, "notes_on_the_results": {"notes": ["By Löwdin's projections, Cu's d orbitals hold 9.71 electrons, and dxy + dx²−y² − (dxz + dyz)/2 − dz² is +0.04, with z along the axis of Vzz. These counts move charge from anions to cations, so they compare only between sites with like neighbours, and to about 0.03 electron. A positive imbalance makes Vzz more positive, but uneven p orbitals, which aren't counted, often outweigh it.", "At Rh1, Rh2, Rh3, In1 and In2, a coarser mesh of k-points may change the gradient by up to a quarter, or by 0.04 × 10²¹ V/m² where it is small.", "The remaining notes are on the crystal's structure and ground state.", "The crystal's relaxation moved far from the starting structure."]}, "run_times": {"this_property": ["r²SCAN single point with electric field gradients (10 atoms, 2,592 k-points): 54 s on 16 vCPUs (Intel Xeon).", "r²SCAN single point with electric field gradients (10 atoms, 1,176 k-points): 85 s on 4 vCPUs (Intel Xeon).", "r²SCAN single point (10 atoms, 576 k-points): 53 s on 4 vCPUs (Intel Xeon).", "Together these used 24 vCPU-minutes."]}}